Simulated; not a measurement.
{"formula": "AcMn2PaO8", "space_group": "I-4", "property": "relaxed structure and formation energy", "method": {"name": "r²SCAN+U (U = 1.7 eV on Mn)", "program": "dft", "known_error": "On oxides and halides with a U in our tests, it missed measured formation enthalpies by 0.03 eV per atom and volumes by 1% on average."}, "notes": ["A learned potential took the relaxation's first steps, and DFT finished it. No distortion of lower symmetry was looked for, except any that an order of spins or orbitals brings, so the crystal may be unstable against one.", "The values with spin–orbit coupling rest on a further run, with no atom moved and the spins started along c. All the others leave it out. With Pa to Cm we haven't tested the coupling's effect on the formation energy against measurement, and it can differ much between functionals and between programs.", "The hull is built from a list of measured and predicted phases of these elements, in the same method. Most of those were relaxed by a learned potential and then loosely by DFT, which in a few left the potential's cell as it was.", "The energies of the metals with a U, and of O₂, F₂ and Cl₂, each have a shift that is fitted to measured formation enthalpies.", "A label such as Mn1 counts that element's sites, in the structure's order.", "Our list of phases has no other structure of this formula, so none was compared.", "Few compounds of Pa have been made, so a missing competing phase is likelier than usual.", "Actinium and protactinium have no stable isotopes, so this crystal is radioactive.", "Its gap is called direct or indirect in the zone of the magnetic cell, which is twice as large as the crystal's primitive cell and folds its bands.", "In our tests on oxides, the gap in r²SCAN with a U missed measured ones by 0.5 eV on average, and was about as often too wide as too narrow.", "With spin–orbit coupling a gap in r²SCAN+U is usually too narrow, so it needn't be nearer the real one than the gap without.", "r²SCAN+U can choose the wrong magnetic order, or give one to a crystal that really has none."], "caution": "Some of these results are doubtful; see the notes after them.", "values": {"formation_energy_eV_per_atom": -2.735, "energy_above_hull_meV_per_atom": 203, "band_gap_eV": 1.52, "gap_is_direct": false, "least_direct_gap_eV": 1.56, "density_g_per_cm3": 7.17, "volume_Å3_per_atom": 13.43, "magnetic_order": "antiferromagnetic", "kind_of_order_is_decided_in_this_method": true, "net_moment_μB_per_formula_unit": 0.0, "formation_energy_with_spin_orbit_eV_per_atom": -2.743, "band_gap_with_spin_orbit_eV": 1.39, "dimensions_of_bonding": 3, "is_polar": false, "nearest_neighbours_Å": {"Mn–O": 1.7, "Pa–O": 2.14, "Ac–O": 2.52}, "neighbours": {"Mn1": "4 O at 1.70 Å [MnO₄ tetrahedron, angles 106 to 116°]", "Mn2": "4 O at 1.90 Å [MnO₄, with angles of 98 and 136°]", "Ac": "8 O (4 at 2.52 and 4 at 2.67 Å) [AcO₈ triangular dodecahedron]", "Pa": "8 O (4 at 2.14 and 4 at 2.55 Å) [PaO₈ triangular dodecahedron]", "O1": "1 Mn at 1.70 Å, 1 Ac at 2.52 Å and 1 Pa at 2.55 Å", "O2": "1 Mn at 1.90 Å, 1 Pa at 2.14 Å and 1 Ac at 2.67 Å"}, "shortest_distances_of_other_pairs_Å": {"Mn–Ac": 3.69, "Mn–Pa": 3.69, "Mn–Mn": 3.94, "Ac–Pa": 3.94}, "lowest_mixture_of_other_formulas": [{"formula": "MnO2", "space_group": "P4_2/mnm", "share_of_atoms": 0.5, "formation_energy_eV_per_atom": -1.836, "structure_is_from": "the Materials Project"}, {"formula": "AcPaO4", "space_group": "R-3m", "share_of_atoms": 0.5, "formation_energy_eV_per_atom": -4.041, "structure_is_from": "Alexandria"}], "energy_above_that_mixture_meV_per_atom": 203}, "structure": {"cell": {"a": 5.223, "c": 11.815}, "sites": [["Mn", "2a", 0, 0, 0], ["Mn", "2c", 0, 0.5, 0.25], ["Ac", "2b", 0, 0, 0.5], ["Pa", "2d", 0, 0.5, 0.75], ["O", "8g", 0.1305, 0.2427, 0.9238], ["O", "8g", 0.1762, 0.7873, 0.3101]], "relaxed_in": "r²SCAN+U (U = 1.7 eV on Mn)", "before_relaxation": {"source": "a calculated one from the Alexandria database", "space_group": "I-4", "cell": {"a": 5.275, "c": 11.887}, "sites": [["Mn", "2a", 0, 0, 0], ["Mn", "2c", 0, 0.5, 0.25], ["Ac", "2b", 0, 0, 0.5], ["Pa", "2d", 0, 0.5, 0.75], ["O", "8g", 0.1354, 0.2436, 0.9233], ["O", "8g", 0.1787, 0.7891, 0.3109]]}}, "notes_on_the_results": {"notes": ["Through its 4 O, each Mn shares corners with 4 Ac and 4 Pa. Through its 8 O, Ac shares edges with 4 Pa, and corners with 8 Mn. Through its 8 O, Pa shares edges with 4 Ac, and corners with 8 Mn.", "The formation energy is relative to Mn's fitted energy, fcc Ac, tetragonal Pa and O₂'s fitted energy.", "Occupations of the d shells' natural orbitals, out of 1 for each spin, with U = 1.7 eV on Mn: Mn1, majority 0.99 × 2, 0.48 × 3 and minority 0.38, 0.37 × 2, 0.25 × 2; Mn2, majority 0.99 × 3, 0.98, 0.45 and minority 0.23, 0.12 × 2, 0.10, 0.07.", "The electrons with a U may settle in several states, and this is the lowest that a search found in this cell."]}, "run_times": {"relaxation_and_ground_state": ["The learned potential PET-OMat, first guess at the structure, which DFT may not use (12 atoms): 9 s on 4 vCPUs (AMD EPYC).", "r²SCAN+U single point, 12 runs (spin-polarised): from 15 s (12 atoms, 64 k-points, light settings) to 2.0 min (12 atoms, 245 k-points) on 4 vCPUs, summing to 8.1 min.", "r²SCAN+U single point, 6 runs (spin-polarised): from 11 s (24 atoms, 32 k-points, light settings) to 1.8 min (24 atoms, 128 k-points) on 16 vCPUs, summing to 3.4 min.", "r²SCAN+U search for the lowest filling of the orbitals, 2 runs (spin-polarised, light settings): 15 s (12 atoms, 16 k-points) and 37 s (24 atoms, 8 k-points) on 4 vCPUs.", "r²SCAN+U relaxation (12 atoms, 75 k-points, spin-polarised, 8 steps): 43 s on 16 vCPUs (AMD EPYC).", "r²SCAN+U single point with band energies, 4 runs (24 atoms, spin-polarised): from 43 s (3×3×3 k-mesh, bands at 14 k-points) to 3.8 min (128 k-points, bands at 130 k-points) on 16 vCPUs, summing to 7.6 min.", "r²SCAN+U+SOC single point with band energies, 2 runs (24 atoms, 3×3×3 k-mesh): 5.9 min (bands at 14 k-points) and 26 min (with a search for the band edges over many further k-points) on 16 vCPUs.", "Together these used 12 vCPU-hours."]}}